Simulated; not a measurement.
{"formula": "CsCu2Sc3Te6", "space_group": "C2/m", "property": "Seebeck coefficient against doping and temperature", "of": {"carriers": "holes"}, "method": {"name": "Boltzmann equation at a constant relaxation time, on HSE06's bands with spin–orbit coupling, as our own script fitted them to its levels and r²SCAN's", "program": "The DFT code and BoltzTraP2 26.3.1", "known_error": "In our tests on five undoped semimetals at 300 K, it had the wrong sign in two, and missed the measured coefficients by 8 to 79 μV/K, while it gave another, Fe₂VAl, a false gap of about 1 eV. In later tests with the DFT code on ScAs and WSi₂, whose bands overlap by over 1 eV, it had the right signs, and missed their small coefficients by up to 7 μV/K. In our tests on 16 doped crystals with gaps under 1 eV in r²SCAN, it missed 66 measured coefficients by 20 μV/K in the median, and nine in ten by under 70."}, "notes": ["BoltzTraP2 interpolated the bands from 464 k-points that symmetry leaves distinct, and misses further points near the edges by about 2 meV.", "The undoped values hang on the gap, and the coefficient above all on the assumption that electrons and holes have the same relaxation time. At 300 K they hold only for a perfect crystal, since a real one's defects can outnumber so few carriers.", "Each mass is that of one parabolic band with as many holes and the same conductivity or Seebeck coefficient. Those are of the holes alone, and count the undoped crystal's own among them.", "The values without an axis are for grains of all orientations side by side. In so low a symmetry the axes are the conductivity's principal ones, which are found anew at each doping and temperature.", "While one sign of carrier conducts, the coefficient depends on how the relaxation time changes with energy, and not on its length. The second set of values has scattering in proportion to the density of states, which in doped crystals missed measurements by more, nearly always falling short, and sometimes had the wrong sign.", "Doping only moves the Fermi level in the static crystal's bands, which is crude at 10²¹ per cm³. Phonon drag and polarons are left out, and whether the crystal can be so doped or so heated isn't calculated.", "The remaining notes are on the crystal's structure and ground state.", "r²SCAN+rVV10 puts Cu's and Ag's filled d levels too high, so such a compound's gap is typically 0.6 to 1.1 eV too narrow, and can close.", "With spin–orbit coupling a gap in r²SCAN+rVV10 is usually too narrow, so it needn't be nearer the real one than the gap without."], "caution": "Some of these results are doubtful; see the notes after them.", "values": {"net_doping_per_cm3": [1e+18, 1e+19, 1e+20, 1e+21], "seebeck_coefficient_microvolt_per_K": {"300 K": [345, 163, 49, null], "600 K": [357, 249, 98, null], "900 K": [108, 247, 144, null]}, "seebeck_coefficient_with_scattering_by_density_of_states_microvolt_per_K": {"300 K": [286, 113, 9, null], "600 K": [356, 185, 33, null], "900 K": [263, 219, 64, null]}, "seebeck_coefficient_by_axis_microvolt_per_K": {"best conducting": {"300 K": [346, 164, 48, null], "600 K": [394, 249, 95, null], "900 K": [207, 268, 138, null]}, "second": {"300 K": [341, 160, 48, null], "600 K": [274, 245, 101, null], "900 K": [-76, 193, 150, null]}, "third": {"300 K": [344, 163, 51, null], "600 K": [344, 253, 110, null], "900 K": [146, 254, 167, null]}}, "conductivity_over_relaxation_time_1e18_per_ohm_m_s": {"300 K": [0.11, 1.0, 7.8, null], "600 K": [0.11, 0.91, 7.1, null], "900 K": [0.49, 0.92, 6.4, null]}, "conductivity_over_relaxation_time_by_axis_1e18_per_ohm_m_s": {"best conducting": {"300 K": [0.21, 2.0, 15, null], "600 K": [0.21, 1.8, 14, null], "900 K": [0.82, 1.7, 12, null]}, "second": {"300 K": [0.08, 0.76, 5.5, null], "600 K": [0.089, 0.66, 5.1, null], "900 K": [0.48, 0.71, 4.6, null]}, "third": {"300 K": [0.035, 0.33, 2.6, null], "600 K": [0.038, 0.3, 2.4, null], "900 K": [0.17, 0.32, 2.3, null]}}, "undoped_seebeck_coefficient_microvolt_per_K": {"300 K": 265, "600 K": 120, "900 K": 68}, "undoped_seebeck_coefficient_with_scattering_by_density_of_states_microvolt_per_K": {"300 K": 745, "600 K": 391, "900 K": 264}, "undoped_seebeck_coefficient_by_axis_microvolt_per_K": {"best conducting": {"300 K": 557, "600 K": 286, "900 K": 180}, "second": {"300 K": -151, "600 K": -138, "900 K": -126}, "third": {"300 K": 215, "600 K": 126, "900 K": 115}}, "undoped_conductivity_over_relaxation_time_1e18_per_ohm_m_s": {"300 K": 0.00021, "600 K": 0.058, "900 K": 0.47}, "undoped_conductivity_over_relaxation_time_by_axis_1e18_per_ohm_m_s": {"best conducting": {"300 K": 0.00034, "600 K": 0.094, "900 K": 0.76}, "second": {"300 K": 0.00023, "600 K": 0.061, "900 K": 0.48}, "third": {"300 K": 7.4e-05, "600 K": 0.02, "900 K": 0.16}}, "undoped_carriers_of_each_sign_per_cm3": {"300 K": 1300000000000000.0, "600 K": 4.2e+17, "900 K": 4e+18}, "fermi_level_below_the_valence_band_top_eV": {"300 K": [-0.04, 0.04, 0.21, null], "600 K": [-0.13, -0.01, 0.18, null], "900 K": [-0.14, -0.07, 0.15, null]}, "conductivity_mass_in_electron_masses": {"300 K": [0.26, 0.27, 0.36, null], "600 K": [0.3, 0.31, 0.39, null], "900 K": [0.36, 0.37, 0.44, null]}, "seebeck_mass_in_electron_masses": {"300 K": [0.31, 0.32, 0.35, null], "600 K": [0.33, 0.34, 0.38, null], "900 K": [0.37, 0.37, 0.42, null]}, "highest_power_factor_over_relaxation_time_1e10_W_per_m_K2_s": {"300 K": 2.8, "600 K": 7.3, "900 K": 13}, "doping_at_that_power_factor_per_cm3": {"300 K": 1e+19, "600 K": 4e+19, "900 K": 4e+20}, "seebeck_coefficient_at_that_power_factor_microvolt_per_K": {"300 K": 138, "600 K": 142, "900 K": 89}, "with_a_coefficient_of_at_least_100_microvolt_per_K": {"highest_power_factor_over_relaxation_time_1e10_W_per_m_K2_s": {"900 K": 13}, "doping_at_that_power_factor_per_cm3": {"900 K": 3e+20}, "seebeck_coefficient_at_that_power_factor_microvolt_per_K": {"900 K": 101}}, "gap_of_these_bands_eV": 0.47}, "structure": {"cell": {"a": 17.808, "b": 4.14, "c": 10.281, "beta": 113.4}, "sites": [["Cs", "2a", 0, 0, 0], ["Cu", "4i", 0.2744, 0, 0.0835], ["Sc", "2c", 0, 0, 0.5], ["Sc", "4i", 0.2883, 0, 0.3651], ["Te", "4i", 0.1401, 0, 0.4225], ["Te", "4i", 0.2981, 0, 0.8517], ["Te", "4i", 0.4267, 0, 0.2848]], "relaxed_in": "r²SCAN+rVV10", "starting_structure": "a calculated one from the Materials Project"}, "ground_state": {"method": "r²SCAN+rVV10", "program": "dft", "energy_above_hull_meV_per_atom": 0, "magnetic_order": "none"}, "notes_on_the_results": {"notes": ["The bands are r²SCAN's, corrected by a fit to HSE06's own levels at 36 k-points. Near the edges the fit misses a point that is left out of it by about 4 meV, on average.", "The bands have a gap of 0.47 eV, against a gap of 0.08 eV in r²SCAN with spin–orbit coupling. HSE06 was made self-consistent on a thin k-mesh, which can widen a narrow gap by about 0.05 eV.", "Within 0.3 eV of their top, the valence bands have maxima at Γ (one valley).", "The undoped crystal's own electrons and holes change the coefficient by 10 μV/K or more up to 10¹⁸ per cm³ at 600 K and up to 10¹⁹ at 900 K, and the second set's often at heavier doping and lower temperature too. Those values hang on the gap, and on giving electrons and holes the same relaxation time.", "A null Seebeck coefficient at one doping is where the Fermi level would lie over 0.5 eV beyond the gap, which wasn't calculated.", "The highest power factor is sought among the dopings of 10¹⁷ to 10²¹ per cm³ that give the coefficient the carriers' own sign, and leave the Fermi level within 0.5 eV of the gap. At 900 K its coefficient is under 100 μV/K in size, so the carriers' own conduction of heat would leave a poor thermoelectric."]}, "run_times": {"this_property": ["r²SCAN single point, 2 runs (12 atoms): 13 s (36 k-points) and 25 s (108 k-points) on 4 vCPUs (AMD EPYC).", "r²SCAN single point with band energies, 2 runs (12 atoms, 81 k-points): 14 s (bands at 35 k-points) and 15 s (bands at 131 k-points) on 16 vCPUs (AMD EPYC).", "r²SCAN+SOC single point with band energies, 12 runs (12 atoms, 60 k-points): from 11 s (bands at 14 k-points) to 69 s (bands at 66 k-points) on 16 vCPUs, summing to 7.2 min.", "Gaussian-process model of a hybrid's correction to the bands, 3 runs: 1 s each on 4 vCPUs (Intel Xeon), summing to 3 s.", "HSE06+SOC single point with band energies, 4 runs (12 atoms, 15 k-points, light settings): from 97 s (bands at 6 k-points) to 3.9 min (bands at 9 k-points) on 32 vCPUs (Intel Xeon), summing to 11 min.", "BoltzTraP2, band interpolation and Boltzmann transport (12 atoms, 9 bands, 464 irreducible k-points): 12 s on 4 vCPUs (Intel Xeon).", "BoltzTraP2, band interpolation and search for valleys (12 atoms, 9 bands, 464 irreducible k-points): 10 s on 4 vCPUs (Intel Xeon).", "Together these used 8.0 vCPU-hours."]}}